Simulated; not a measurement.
{"formula": "MnFe3(PO4)4", "space_group": "Pmn2_1", "property": "electric field gradients and quadrupole couplings", "method": {"name": "r²SCAN+U (U = 1.7 eV on Mn and 2.5 eV on Fe)", "program": "dft", "known_error": "In our tests on 74 crystals, none a known magnet or with a U, 83 quadrupole couplings lay typically 10% from the measured ones, but small ones can be far off, and in four salts with nearly degenerate d orbitals Fe's Mössbauer splittings were mostly 1.6 to 3 times too large."}, "notes": ["The gradients are for atoms at rest. Vzz is the tensor's principal value of largest size. A coupling is the size of eQVzz/h, for the isotope's tabulated quadrupole moment Q (Stone, IAEA, INDC(NDS)-0833, 2021). A site's number counts its element's sites in the structure's order.", "The gradients are those of the magnetic state, whose order, uneven filling of the orbitals or slight distortion can give a site a gradient or an asymmetry that the structure's symmetry forbids. Where it makes a site's atoms differ, the largest is given. An NQR line leaves out the hyperfine field of that order, which would split it.", "The remaining notes are on the crystal's structure and ground state.", "In our tests on oxides, the gap in r²SCAN with a U missed measured ones by 0.5 eV on average, and was about as often too wide as too narrow.", "r²SCAN+U can choose the wrong magnetic order, or give one to a crystal that really has none."], "caution": "Some of these results are doubtful; see the notes after them.", "values": {"sites": {"Mn": {"Vzz_1e21_V_per_m2": 2.72, "asymmetry": 0.5, "Vzz_axis": "towards a neighbouring O", "isotope": "55Mn", "quadrupole_coupling_size_MHz": 21.7, "highest_NQR_line_MHz": 6.22}, "Fe1": {"Vzz_1e21_V_per_m2": -7.26, "asymmetry": 0.75}, "Fe2": {"Vzz_1e21_V_per_m2": -7.26, "asymmetry": 0.9}, "P1": {"Vzz_1e21_V_per_m2": 1.71, "asymmetry": 0.4}, "P2": {"Vzz_1e21_V_per_m2": -1.41, "asymmetry": 0.08}, "P3": {"Vzz_1e21_V_per_m2": 2.22, "asymmetry": 0.88}, "O1": {"Vzz_1e21_V_per_m2": 9.21, "asymmetry": 0.28, "isotope": "17O", "quadrupole_coupling_size_MHz": 5.7, "highest_NQR_line_MHz": 1.69}, "O2": {"Vzz_1e21_V_per_m2": 10.3, "asymmetry": 0.33, "isotope": "17O", "quadrupole_coupling_size_MHz": 6.37, "highest_NQR_line_MHz": 1.87}, "O3": {"Vzz_1e21_V_per_m2": 9.88, "asymmetry": 0.2, "isotope": "17O", "quadrupole_coupling_size_MHz": 6.12, "highest_NQR_line_MHz": 1.82}, "O4": {"Vzz_1e21_V_per_m2": 10.4, "asymmetry": 0.57, "isotope": "17O", "quadrupole_coupling_size_MHz": 6.44, "highest_NQR_line_MHz": 1.83}, "O5": {"Vzz_1e21_V_per_m2": -7.92, "asymmetry": 0.93, "isotope": "17O", "quadrupole_coupling_size_MHz": 4.9, "highest_NQR_line_MHz": 1.31}, "O6": {"Vzz_1e21_V_per_m2": 8.13, "asymmetry": 0.85, "isotope": "17O", "quadrupole_coupling_size_MHz": 5.03, "highest_NQR_line_MHz": 1.36}, "O7": {"Vzz_1e21_V_per_m2": -8.07, "asymmetry": 0.89, "isotope": "17O", "quadrupole_coupling_size_MHz": 4.99, "highest_NQR_line_MHz": 1.34}, "O8": {"Vzz_1e21_V_per_m2": -8.59, "asymmetry": 0.82, "isotope": "17O", "quadrupole_coupling_size_MHz": 5.31, "highest_NQR_line_MHz": 1.45}, "O9": {"Vzz_1e21_V_per_m2": 9.28, "asymmetry": 0.24, "isotope": "17O", "quadrupole_coupling_size_MHz": 5.75, "highest_NQR_line_MHz": 1.7}, "O10": {"Vzz_1e21_V_per_m2": 9.49, "asymmetry": 0.14, "isotope": "17O", "quadrupole_coupling_size_MHz": 5.87, "highest_NQR_line_MHz": 1.76}}}, "structure": {"cell": {"a": 11.678, "b": 4.801, "c": 9.797}, "sites": [["Mn", "2a", 0, 0.1765, -0.0011], ["Fe", "2a", 0, 0.7969, 0.4901], ["Fe", "4b", 0.2493, 0.6993, 0.9406], ["P", "2a", 0, 0.347, 0.3084], ["P", "2a", 0, 0.65, 0.8149], ["P", "4b", 0.2477, 0.8521, 0.6224], ["O", "2a", 0, 0.036, 0.332], ["O", "2a", 0, 0.4074, 0.1554], ["O", "2a", 0, 0.6013, 0.6619], ["O", "2a", 0, 0.966, 0.8399], ["O", "4b", 0.1019, 0.4959, 0.3821], ["O", "4b", 0.1033, 0.5067, 0.886], ["O", "4b", 0.1463, 0.9993, 0.5465], ["O", "4b", 0.1499, -0.0014, 0.049], ["O", "4b", 0.248, 0.5416, 0.5973], ["O", "4b", 0.2483, 0.9148, 0.7737]], "relaxed_in": "r²SCAN+U (U = 1.7 eV on Mn and 2.5 eV on Fe)", "starting_structure": "a calculated one from the Alexandria database"}, "ground_state": {"method": "r²SCAN+U", "program": "dft", "energy_above_hull_meV_per_atom": 7, "magnetic_order": "ferrimagnetic"}, "notes_on_the_results": {"notes": ["By Löwdin's projections, Mn's d orbitals hold 4.95 electrons, and dxy + dx²−y² − (dxz + dyz)/2 − dz² is +0.42, with z along the axis of Vzz. These counts move charge from anions to cations, so they compare only between sites with like neighbours, and to about 0.03 electron. A positive imbalance makes Vzz more positive, but uneven p orbitals, which aren't counted, often outweigh it.", "Where the asymmetry is near 1, Vzz's sign and axis say little.", "The remaining notes are on the crystal's structure and ground state.", "The electrons with a U may settle in several states, and this is the lowest that a search found in this cell."]}, "run_times": {"this_property": ["r²SCAN+U single point with electric field gradients (48 atoms, 72 k-points, spin-polarised): 3.4 min on 16 vCPUs (Intel Xeon).", "r²SCAN+U single point (48 atoms, 72 k-points, spin-polarised): 3.9 min on 16 vCPUs (Intel Xeon).", "Together these used 1.9 vCPU-hours."]}}